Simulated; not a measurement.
{"formula": "Nb4AuGaC2", "space_group": "P-6m2", "property": "electric field gradients and quadrupole couplings", "method": {"name": "r²SCAN", "program": "dft", "known_error": "These runs use's own PAW data, which differ from the ground state's."}, "notes": ["The gradients are for atoms at rest. Vzz is the tensor's principal value of largest size. A coupling is the size of eQVzz/h, for the isotope's tabulated quadrupole moment Q (Stone, IAEA, INDC(NDS)-0833, 2021). A site's number counts its element's sites in the structure's order.", "Spin–orbit coupling is left out, which can move the gradients at and beside Au. In our tests it moved some heavy elements' by next to nothing, and Bi's in Bi₂Se₃ by over half."], "caution": "Some of these results are doubtful; see the notes after them.", "structure": {"cell": {"a": 3.16, "c": 13.617}, "sites": [["Nb", "2g", 0, 0, 0.341], ["Nb", "2h", "1/3", "2/3", 0.1651], ["Au", "1a", 0, 0, 0], ["Ga", "1d", "1/3", "2/3", 0.5], ["C", "2i", "2/3", "1/3", 0.2515]], "relaxed_in": "r²SCAN", "starting_structure": "a calculated one from the Open Quantum Materials Database"}, "values": {"sites": {"Nb1": {"Vzz_1e21_V_per_m2": 2.32, "asymmetry": 0.0, "isotope": "93Nb", "quadrupole_coupling_size_MHz": 17.9, "highest_NQR_line_MHz": 2.99}, "Nb2": {"Vzz_1e21_V_per_m2": 3.53, "asymmetry": 0.0, "isotope": "93Nb", "quadrupole_coupling_size_MHz": 27.3, "highest_NQR_line_MHz": 4.55}, "Au": {"Vzz_1e21_V_per_m2": -33.9, "asymmetry": 0.0, "Vzz_axis": "along c", "isotope": "197Au", "quadrupole_coupling_size_MHz": 449, "highest_NQR_line_MHz": 225}, "Ga": {"Vzz_1e21_V_per_m2": -14.8, "asymmetry": 0.0, "isotope": "69Ga", "quadrupole_coupling_size_MHz": 61.1, "highest_NQR_line_MHz": 30.5}, "C": {"Vzz_1e21_V_per_m2": 0.0}}}, "ground_state": {"method": "r²SCAN", "program": "dft", "energy_above_hull_meV_per_atom": 0, "magnetic_order": "none"}, "notes_on_the_results": {"notes": ["By Löwdin's projections in the DFT code, Au's d orbitals hold 9.55 electrons, and dxy + dx²−y² − (dxz + dyz)/2 − dz² is +0.09, with z along the axis of Vzz. These counts move charge from anions to cations, so they compare only between sites with like neighbours, and to about 0.03 electron. A positive imbalance makes Vzz more positive, but uneven p orbitals, which aren't counted, often outweigh it.", "At C, Vzz is under 0.005 in size, and is counted as zero.", "The gradient at Au is less sure than the known error says. Those of linear gold(I) were 11 to 38% too small, and those of square-planar gold(III) up to 1.9 mm/s off, most of all where the measured one is near zero.", "At Nb1, Nb2 and Ga, a coarser mesh of k-points may change the gradient by up to a quarter, or by 0.04 × 10²¹ V/m² where it is small."]}, "run_times": {"this_property": ["r²SCAN single point with electric field gradients (8 atoms, 4,056 k-points): 2.2 min on 4 vCPUs (Intel Xeon).", "r²SCAN single point with electric field gradients on a coarser k-mesh as a check (8 atoms, 2,000 k-points): 68 s on 4 vCPUs (Intel Xeon).", "r²SCAN single point (8 atoms, 1,024 k-points): 26 s on 4 vCPUs (AMD EPYC).", "Together these used 15 vCPU-minutes."]}}